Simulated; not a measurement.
{"formula": "LaAg", "space_group": "Pm-3m", "property": "relaxed structure and ground state", "method": {"name": "vdW-DF3-opt2", "program": "VASP 6.6.1", "in_general": "The crystal is relaxed with density functional theory in VASP, a plane-wave PAW code, using vdW-DF3-opt2, a nonlocal van der Waals functional, with spin. DFT starts from a learned potential's guess (PET-MAD or PET-OMat) where that lies near the starting structure, and from the starting structure too where the guess goes far. A few collinear magnetic orders are tried wherever a moment survives, and the relaxation keeps the starting symmetry unless such an order lowers it. All this is at 0 K, for perfectly ordered crystals, without zero-point energy, spin–orbit coupling or a Hubbard U. VASP gives the energies, forces and stresses, and our own optimiser moves the atoms and the cell, with the stress corrected for the finite cutoff."}, "values": {"volume_Å3_per_atom": 27.03, "density_g_per_cm3": 7.58, "formation_energy_eV_per_atom": -0.272, "band_gap_eV": 0.0, "magnetic_order": "none"}, "structure": {"cell": {"a": 3.781}, "sites": [["La", "1a", 0, 0, 0], ["Ag", "1b", 0.5, 0.5, 0.5]], "relaxed_in": "vdW-DF3-opt2", "starting_structure": "a calculated one from the Materials Project", "before_relaxation": {"space_group": "Pm-3m", "cell": {"a": 3.811}, "sites": [["La", "1a", 0, 0, 0], ["Ag", "1b", 0.5, 0.5, 0.5]]}}, "notes_on_the_results": {"notes": ["Relaxed LaAg: space group Pm-3m, 2 atoms in the primitive cell, 27.03 Å³ per atom, 7.58 g/cm³", "Neighbours: La has 8 Ag at 3.27 Å and 6 La at 3.78 Å. Ag has 8 La at 3.27 Å and 6 Ag at 3.78 Å.", "Formation energy: −0.272 eV per atom, from double hcp La (space group P6_3/mmc) and fcc Ag (space group Fm-3m).", "Magnetism: no moments. No lower state came from starting with parallel spins.", "Band gap (vdW-DF3-opt2): none, so it is a metal. The density of states at the Fermi level, averaged over about 0.1 eV, is 1.02 per eV per atom."]}, "run_times": {"this_calculation": ["The learned potential PET-MAD, first guess at the structure, which DFT may not use (2 atoms): 10 s on 4 vCPUs (AMD EPYC).", "VASP, vdW-DF3-opt2 single point, 3 runs (2 atoms, light settings): from 16 s (686 k-points) to 25 s (686 k-points, spin-polarised) on 16 vCPUs, summing to 66 s.", "The learned potential PET-OMat, finite-difference Hessian to precondition DFT's relaxation, 2 runs (2 atoms): 10 to 14 s each on 4 vCPUs.", "VASP, vdW-DF3-opt2 relaxation, 2 runs (2 atoms, 3 steps): 71 s (864 k-points) and 92 s (2,048 k-points) on 16 vCPUs (AMD EPYC).", "VASP, vdW-DF3-opt2 single point with band energies (2 atoms, 864 k-points, bands at 85 k-points): 29 s on 16 vCPUs (Intel Xeon).", "Together these used 71 vCPU-minutes."]}}